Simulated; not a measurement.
{"formula": "Hf4N3", "space_group": "I4/mmm", "property": "Bader charges", "method": {"name": "r²SCAN, with Bader's analysis of the density", "program": "our DFT code", "known_error": "In our tests on over 100 crystals, our DFT code's and VASP's mean charges of an element differed by 0.01 e in the median, and by about 0.3 e at most, in perchlorates, where our DFT code's match a calculation with all the electrons."}, "notes": ["Sites are numbered by element in the order of the structure's list, and are given only where an element's atoms differ by 0.05 e or more.", "A Bader charge is not an oxidation state: in a salt it's usually smaller, and in an alloy it also counts how the atoms share the space.", "Our own script averages the atoms' charges, and gives any maximum of the density on a bond between two like atoms of a non-metal or metalloid to those atoms.", "Electrons between the atoms, as in an electride, count as an atom's unless the density has a maximum there.", "The values leave out spin–orbit coupling."], "caution": "The crystal's structure or ground state is in some doubt; see the notes after the results.", "values": {"mean_charges_e": {"Hf": 1.52, "N": -2.03}, "charges_of_unlike_sites_e": {"Hf1": 1.25, "Hf2": 1.8}, "mean_basin_volumes_Å3": {"Hf": 14.2, "N": 12.0}}, "structure": {"cell": {"a": 4.514, "c": 9.092}, "sites": [["Hf", "4c", 0, 0.5, 0], ["Hf", "4e", 0, 0, 0.2399], ["N", "2a", 0, 0, 0], ["N", "4d", 0, 0.5, 0.25]], "relaxed_in": "r²SCAN", "starting_structure": "a calculated one from the Alexandria database"}, "ground_state": {"method": "r²SCAN", "program": "our DFT code", "energy_above_hull_meV_per_atom": 76, "magnetic_order": "none"}, "notes_on_the_results": {"notes": ["The remaining notes are on the crystal's structure and ground state.", "Another structure of this formula, one from the Materials Project in space group R3m, lies 23 meV per atom below the crystal."]}, "run_times": {"this_property": ["Our DFT code, r²SCAN single point with Bader charges (7 atoms, 972 k-points): 20 s on 4 vCPUs (AMD EPYC)."]}}